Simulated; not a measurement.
{"material": "amorphous Hf₀.₈Y₀.₂O₁.₁₆N₀.₅ on monolayer WSe₂", "family": "amorphous insulators on monolayer channels", "design": {"channel": "WSe2", "host": "Hf", "guest": "Y", "share": 0.2, "nitrogen": 0.3}, "what": "one cell of amorphous Hf₀.₈Y₀.₂O₁.₁₆N₀.₅", "formula": "Hf32Y8N20O46", "method": "Quenched from the melt with the learned potential PET-MAD, which also gave the vibrations, and relaxed with its cell in r²SCAN (our DFT code). The gap with vibrations is from one snapshot, so its difference from the gap at rest is noisy. A gap is at Γ. It passes over one filled level for every 20 anions, and up to as many empty ones that are spread over fewer than ten atoms. The optical permittivity is from r²SCAN in VASP.", "check_against_measurements": {"summary": "This method failed its check, against 20 barriers for holes by photoemission on MoS₂ and WS₂ of one or more layers. A change of insulator was 1.31 eV off (root mean square), where 0.5 was allowed and predicting no change gives 1.28. The values were 1.0 eV off, and the worst, one each of TiO₂ and ZnO, 2.5 eV. Three changes of channel on silica were 0.95 eV off, against 0.57. Six conduction edges by internal photoemission were from 0.4 eV too low to 1.4 eV too high. These figures are from before hydrogen was tethered to the anions in the melt. The channel's gap, which the barrier for electrons subtracts, is unchecked, as are the density, the permittivity and the bonds.", "properties": {}}, "caveats": ["By our own rule, a cell is partly crystallised if its cations' strongest Bragg peak is over half a perfect crystal's. Glassy ones have 0.15 to 0.4 of it, and some lie between.", "The hybrid's gaps of these glasses can miss those of real films by about 2 eV either way. Silica's is 9.9 eV against a measured 8.9 (Afanas'ev and Stesmans, 2000)."], "quench_ps": 13.8, "partly_crystallised": false, "density_g_cm3": 8.704, "optical_permittivity_zz": 4.899, "gap_ev": {"r2scan": 3.502, "hse06": 4.319, "dielectric_dependent_pbe0": 4.698, "dielectric_dependent_pbe0_with_vibrations": 4.43}, "cations": {"Hf": {"anions_around": 5.938, "median_bond_angstrom": 2.129}, "Y": {"anions_around": 6.875, "median_bond_angstrom": 2.358}}, "largest_force_left_ev_angstrom": 0.026, "structure_from_learned_potential": {"lattice_angstrom": [[11.24, 0.0, 0.0], [0.0, 11.24, 0.0], [0.0, 0.0, 11.24]], "sites_fractional": [["Hf", 0.7581, 0.1124, 0.6921], ["Hf", 0.9729, 0.3825, 0.0799], ["Hf", 0.1475, 0.1142, 0.2706], ["Y", 0.1519, 0.4427, 0.7839], ["N", 0.8959, 0.4613, 0.222], ["Y", 0.2413, 0.1548, 0.7636], ["Y", 0.4051, 0.1964, 0.0472], ["Hf", 0.6395, 0.777, 0.6662], ["N", 0.1607, 0.5364, 0.2504], ["O", 0.1235, 0.0725, 0.6234], ["O", 0.1251, 0.6408, 0.7412], ["Y", 0.461, 0.737, 0.0854], ["N", 0.2143, 0.781, 0.2395], ["Y", 0.4773, 0.9502, 0.8401], ["N", 0.8183, 0.939, 0.0772], ["O", 0.573, 0.6348, 0.5499], ["O", 0.0609, 0.5262, 0.998], ["O", 0.7271, 0.6295, 0.3685], ["N", 0.6341, 0.8855, 0.509], ["Hf", 0.7756, 0.9762, 0.4438], ["O", 0.3746, 0.0397, 0.6657], ["Hf", 0.9414, 0.1494, 0.9265], ["N", 0.8494, 0.7108, 0.9966], ["N", 0.177, 0.97, 0.3767], ["O", 0.3024, 0.6941, 0.5362], ["Y", 0.0309, 0.2198, 0.5244], ["Hf", 0.0632, 0.8273, 0.3582], ["Hf", 0.5576, 0.329, 0.7461], ["O", 0.6721, 0.9333, 0.7559], ["Hf", 0.9876, 0.6651, 0.887], ["Hf", 0.7359, 0.5259, 0.54], ["N", 0.7062, 0.3959, 0.4174], ["N", 0.698, 0.4363, 0.7008], ["N", 0.8698, 0.2135, 0.0818], ["N", 0.5302, 0.339, 0.9286], ["O", 0.0767, 0.3724, 0.4121], ["Hf", 0.005, 0.5158, 0.3599], ["O", 0.3567, 0.3738, 0.1223], ["O", 0.3408, 0.081, 0.9142], ["Hf", 0.7853, 0.8607, 0.8961], ["Hf", 0.8457, 0.3821, 0.7887], ["O", 0.6115, 0.8662, 0.9854], ["N", 0.7038, 0.1279, 0.5072], ["O", 0.4362, 0.4126, 0.6421], ["Hf", 0.2867, 0.634, 0.3658], ["Hf", 0.9797, 0.6788, 0.6188], ["O", 0.0546, 0.0357, 0.1267], ["Hf", 0.2392, 0.3784, 0.2591], ["O", 0.9014, 0.9046, 0.3189], ["N", 0.9322, 0.7942, 0.7733], ["Hf", 0.3398, 0.9119, 0.2883], ["O", 0.72, 0.0813, 0.2749], ["O", 0.007, 0.3095, 0.8856], ["O", 0.6876, 0.6304, 0.1414], ["O", 0.5885, 0.1266, 0.0476], ["Hf", 0.8247, 0.7694, 0.1699], ["Hf", 0.5194, 0.0654, 0.5492], ["O", 0.525, 0.5856, 0.9731], ["O", 0.3007, 0.6125, 0.0359], ["O", 0.244, 0.2285, 0.3727], ["N", 0.4517, 0.7667, 0.7245], ["O", 0.2777, 0.3338, 0.8854], ["O", 0.6976, 0.7063, 0.8228], ["Hf", 0.4147, 0.6096, 0.6402], ["O", 0.0488, 0.8408, 0.5577], ["Hf", 0.3446, 0.3227, 0.5055], ["Hf", 0.7244, 0.482, 0.254], ["N", 0.3561, 0.8416, 0.9563], ["O", 0.946, 0.5275, 0.7647], ["O", 0.9849, 0.7102, 0.2223], ["O", 0.0918, 0.0639, 0.8687], ["O", 0.8929, 0.2461, 0.6659], ["Hf", 0.5927, 0.7485, 0.3861], ["O", 0.4748, 0.9262, 0.1734], ["Hf", 0.8919, 0.0699, 0.1952], ["Hf", 0.1454, 0.6594, 0.1208], ["O", 0.9776, 0.1384, 0.3439], ["Hf", 0.6429, 0.2372, 0.372], ["N", 0.341, 0.4612, 0.3987], ["Hf", 0.6365, 0.9765, 0.1309], ["O", 0.0852, 0.6631, 0.4421], ["N", 0.4815, 0.212, 0.4489], ["O", 0.1924, 0.8777, 0.7579], ["Hf", 0.6896, 0.2842, 0.0187], ["O", 0.1106, 0.2877, 0.1606], ["O", 0.8722, 0.0177, 0.8228], ["Hf", 0.2734, 0.7378, 0.841], ["O", 0.1192, 0.7654, 0.9655], ["O", 0.6798, 0.8432, 0.2602], ["O", 0.9174, 0.5251, 0.5239], ["N", 0.7939, 0.434, 0.9686], ["Y", 0.2027, 0.9615, 0.0035], ["O", 0.4106, 0.9453, 0.4465], ["N", 0.4369, 0.7182, 0.3027], ["Hf", 0.0158, 0.9481, 0.714], ["O", 0.772, 0.2169, 0.8585], ["O", 0.1981, 0.311, 0.6339], ["Hf", 0.3888, 0.4637, 0.9619], ["O", 0.644, 0.3293, 0.1908], ["O", 0.2905, 0.0625, 0.1668], ["N", 0.5782, 0.1561, 0.7087], ["Y", 0.2578, 0.911, 0.571], ["O", 0.8774, 0.999, 0.5913], ["O", 0.3293, 0.557, 0.8008], ["Hf", 0.7033, 0.5924, 0.9626], ["O", 0.7964, 0.6992, 0.5984]]}, "structure_after_r2scan": {"lattice_angstrom": [[11.303, -0.042, 0.175], [-0.042, 11.258, 0.157], [0.175, 0.157, 11.158]], "sites_fractional": [["Hf", 0.7558, 0.1123, 0.6939], ["Hf", 0.9749, 0.3782, 0.0793], ["Hf", 0.1477, 0.1103, 0.2756], ["Y", 0.1545, 0.4426, 0.791], ["N", 0.8966, 0.4619, 0.2187], ["Y", 0.239, 0.1532, 0.7629], ["Y", 0.3997, 0.1992, 0.0437], ["Hf", 0.6404, 0.7782, 0.6668], ["N", 0.1617, 0.5376, 0.2528], ["O", 0.1269, 0.0719, 0.6218], ["O", 0.127, 0.6421, 0.7455], ["Y", 0.464, 0.7396, 0.0846], ["N", 0.2156, 0.7821, 0.2361], ["Y", 0.4802, 0.9583, 0.841], ["N", 0.8206, 0.9364, 0.0761], ["O", 0.5751, 0.6358, 0.5512], ["O", 0.066, 0.5229, 0.9949], ["O", 0.731, 0.6346, 0.3624], ["N", 0.6363, 0.887, 0.5048], ["Hf", 0.7817, 0.981, 0.4462], ["O", 0.3738, 0.0429, 0.6631], ["Hf", 0.938, 0.1531, 0.9162], ["N", 0.847, 0.7086, 0.9979], ["N", 0.1804, 0.9644, 0.3797], ["O", 0.3007, 0.6924, 0.5372], ["Y", 0.0339, 0.2179, 0.5247], ["Hf", 0.0624, 0.827, 0.3571], ["Hf", 0.5552, 0.3276, 0.7453], ["O", 0.675, 0.9343, 0.7499], ["Hf", 0.9904, 0.6645, 0.8901], ["Hf", 0.7355, 0.5284, 0.5375], ["N", 0.699, 0.4009, 0.4175], ["N", 0.6985, 0.433, 0.6987], ["N", 0.8754, 0.2093, 0.0778], ["N", 0.5329, 0.3433, 0.9295], ["O", 0.0698, 0.3718, 0.4047], ["Hf", 0.0009, 0.5192, 0.3563], ["O", 0.3533, 0.374, 0.1255], ["O", 0.3389, 0.0824, 0.9129], ["Hf", 0.7866, 0.8598, 0.8961], ["Hf", 0.8462, 0.3852, 0.7842], ["O", 0.6123, 0.8746, 0.9813], ["N", 0.704, 0.1299, 0.5092], ["O", 0.4364, 0.4119, 0.6402], ["Hf", 0.2838, 0.6326, 0.3681], ["Hf", 0.9781, 0.676, 0.6202], ["O", 0.0596, 0.0209, 0.1416], ["Hf", 0.2314, 0.3772, 0.2649], ["O", 0.8967, 0.8958, 0.3206], ["N", 0.9308, 0.7924, 0.7734], ["Hf", 0.3423, 0.9106, 0.2877], ["O", 0.7222, 0.0778, 0.2751], ["O", 0.0092, 0.3139, 0.8811], ["O", 0.6801, 0.6275, 0.1402], ["O", 0.5842, 0.1312, 0.052], ["Hf", 0.8234, 0.7648, 0.1729], ["Hf", 0.5197, 0.0622, 0.5475], ["O", 0.5245, 0.5869, 0.9753], ["O", 0.301, 0.616, 0.0337], ["O", 0.2371, 0.2258, 0.3833], ["N", 0.4509, 0.7673, 0.722], ["O", 0.2837, 0.3328, 0.8892], ["O", 0.6952, 0.708, 0.8244], ["Hf", 0.4139, 0.6105, 0.639], ["O", 0.0493, 0.8405, 0.5584], ["Hf", 0.3467, 0.321, 0.5069], ["Hf", 0.725, 0.4832, 0.2514], ["N", 0.3562, 0.8437, 0.956], ["O", 0.9445, 0.533, 0.7629], ["O", 0.9854, 0.7068, 0.2242], ["O", 0.0887, 0.0642, 0.8716], ["O", 0.8987, 0.2435, 0.6716], ["Hf", 0.5913, 0.7502, 0.3861], ["O", 0.4739, 0.9299, 0.1667], ["Hf", 0.8947, 0.0651, 0.1929], ["Hf", 0.1471, 0.6626, 0.122], ["O", 0.9744, 0.1288, 0.3477], ["Hf", 0.6461, 0.2388, 0.3713], ["N", 0.338, 0.4603, 0.3989], ["Hf", 0.6384, 0.9785, 0.1287], ["O", 0.0839, 0.6628, 0.4432], ["N", 0.4829, 0.2103, 0.4462], ["O", 0.1926, 0.8789, 0.7592], ["Hf", 0.6868, 0.2847, 0.0172], ["O", 0.1106, 0.2853, 0.1627], ["O", 0.8711, 0.017, 0.8207], ["Hf", 0.2784, 0.74, 0.8412], ["O", 0.1167, 0.7674, 0.9669], ["O", 0.6714, 0.8375, 0.2491], ["O", 0.9148, 0.5233, 0.5241], ["N", 0.7963, 0.4337, 0.9661], ["Y", 0.2011, 0.9598, 0.0056], ["O", 0.4149, 0.945, 0.4444], ["N", 0.4346, 0.7229, 0.3055], ["Hf", 0.0144, 0.9461, 0.7122], ["O", 0.7695, 0.2178, 0.8589], ["O", 0.199, 0.3122, 0.6366], ["Hf", 0.389, 0.4671, 0.9654], ["O", 0.6507, 0.3289, 0.1922], ["O", 0.2904, 0.0649, 0.1679], ["N", 0.5756, 0.1536, 0.7139], ["Y", 0.2577, 0.9125, 0.5707], ["O", 0.8806, 0.004, 0.5909], ["O", 0.3312, 0.5571, 0.8021], ["Hf", 0.7033, 0.5902, 0.9626], ["O", 0.7974, 0.7005, 0.5967]]}, "run_times": ["r²SCAN and HSE06 on the channel in our DFT code, 2 runs (3 to 12 atoms): 24 to 45 s each on 16 vCPUs (AMD EPYC, Intel Xeon).", "melt, quench and vibrations of the glass with PET-MAD, 6 runs (106 atoms): 1,800 to 2,693 s each on 4 vCPUs (AMD EPYC).", "r²SCAN relaxation of the glass in our DFT code, 6 runs (106 atoms): 135 to 585 s each on 16 vCPUs (AMD EPYC).", "levels of the glass in our DFT code, once with HSE06 and twice with dielectric-dependent PBE0, 6 runs (106 atoms): 565 to 1,145 s each on 16 vCPUs (AMD EPYC).", "melt and quench of the film with PET-MAD, 16 runs (131 atoms): 1,920 to 2,799 s each on 4 vCPUs (AMD EPYC).", "relaxation of the sheet on the film with PET-MAD and D3, 16 runs (167 atoms): 515 to 703 s each on 4 vCPUs (AMD EPYC).", "r²SCAN+rVV10 relaxation of the stack in our DFT code, 16 runs (167 atoms): 125 to 230 s each on 16 vCPUs (AMD EPYC)."]}